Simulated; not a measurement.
{"series": "Ions by the loss of CH3 from hydrazines, in the gas", "what_changes": "the alkyl groups", "about": "These values are gathered from the members' own records, and the series may have further members that aren't given here. A pair of members is compared in the methods that have both. The methods disagree on it if two put it in opposite orders, each by more than any stated margin, and it's otherwise too close to tell if one is within that margin. Signs are counted likewise. A percentage is null where the mean size is within the margin. Agreement between methods doesn't show that they're right.", "quantities": [{"quantity": "the threshold at 0 K of dissociative attachment, with the electron on what is lost, in eV", "methods_and_checks": ["A threshold is the least energy that an electron has to bring for the parts at rest, with no barrier or resonance calculated, and a negative one means that the step gives out energy. Single points in PySCF, in a triple-zeta basis with diffuse functions (quadruple zeta for CCSD(T)), on ωB97X-D3(BJ) structures, with a shared spin–orbit shift and, unless the value is vertical, zero-point energy. A member may never have been made. Each ion has the lowest form that any start reached. Other isomers weren't searched for, and may lie lower. Thresholds of attachment aren't checked against measurements."], "members": [{"member": "e⁻ + MeNHNH2 → N2H3 + CH3⁻", "ωB97M-V": 2.7, "PBE0-D3(BJ)": 2.72, "r²SCAN-D4": 2.52, "B2GP-PLYP-D3(BJ)": 2.7, "CCSD(T)": 2.7}, {"member": "e⁻ + Me2NNH2 → CH3NNH2 + CH3⁻", "ωB97M-V": 2.63, "PBE0-D3(BJ)": 2.62, "r²SCAN-D4": 2.43, "B2GP-PLYP-D3(BJ)": 2.65, "CCSD(T)": 2.66}, {"member": "e⁻ + tBuNHNH2 → (CH3)2CNHNH2 + CH3⁻", "ωB97M-V": 3.38, "PBE0-D3(BJ)": 3.31, "r²SCAN-D4": 3.14, "B2GP-PLYP-D3(BJ)": 3.38, "CCSD(T)": 3.43}], "agreement": {"margin": 0.05, "all methods": {"on_each_member's_sign": {"agree": 3, "disagree": 0}, "on_each_pair's_order": {"agree": 2, "disagree": 0, "too_close_to_tell": 1}}, "PBE0-D3(BJ) against ωB97M-V": {"on_each_member's_sign": {"agree": 3, "disagree": 0}, "on_each_pair's_order": {"agree": 3, "disagree": 0}, "mean_difference": -0.02, "mean_absolute_difference_as_percent_of_the_mean_size": 1.1, "mean_absolute_difference_in_changes_between_members_as_percent_of_their_mean_size": 12.0}, "r²SCAN-D4 against ωB97M-V": {"on_each_member's_sign": {"agree": 3, "disagree": 0}, "on_each_pair's_order": {"agree": 3, "disagree": 0}, "mean_difference": -0.207, "mean_absolute_difference_as_percent_of_the_mean_size": 7.1, "mean_absolute_difference_in_changes_between_members_as_percent_of_their_mean_size": 8.0}, "B2GP-PLYP-D3(BJ) against ωB97M-V": {"on_each_member's_sign": {"agree": 3, "disagree": 0}, "on_each_pair's_order": {"agree": 2, "disagree": 0, "too_close_to_tell": 1}, "mean_difference": 0.00667, "mean_absolute_difference_as_percent_of_the_mean_size": 0.2, "mean_absolute_difference_in_changes_between_members_as_percent_of_their_mean_size": 2.7}, "CCSD(T) against ωB97M-V": {"on_each_member's_sign": {"agree": 3, "disagree": 0}, "on_each_pair's_order": {"agree": 2, "disagree": 0, "too_close_to_tell": 1}, "mean_difference": 0.0267, "mean_absolute_difference_as_percent_of_the_mean_size": 0.9, "mean_absolute_difference_in_changes_between_members_as_percent_of_their_mean_size": 6.7}}}, {"quantity": "the threshold at 0 K of dissociative ionisation, in eV", "methods_and_checks": ["A threshold is the least energy that an electron has to bring for the parts at rest, with no barrier or resonance calculated, and a negative one means that the step gives out energy. Single points in PySCF, in a triple-zeta basis with diffuse functions (quadruple zeta for CCSD(T)), on ωB97X-D3(BJ) structures, with a shared spin–orbit shift and, unless the value is vertical, zero-point energy. A member may never have been made. Each ion has the lowest form that any start reached. Other isomers weren't searched for, and may lie lower. The check that follows covers only the members that are marked as within it. On 16 measured thresholds of dissociative ionisation (of halomethanes, three hydrides and three carbonyls), ωB97M-V is off by a mean of 0.25 eV (2.1%), which passes the limit of 3% that was set beforehand, as do its trends."], "members": [{"member": "e⁻ + Me2NNH2 → CH3NNH2⁺ + CH3 + 2 e⁻", "note": "It's within the check.", "ωB97M-V": 9.67, "PBE0-D3(BJ)": 9.64, "r²SCAN-D4": 9.43, "B2GP-PLYP-D3(BJ)": 9.61, "CCSD(T)": 9.7}, {"member": "e⁻ + tBuNHNH2 → (CH3)2CNHNH2⁺ + CH3 + 2 e⁻", "note": "It's within the check.", "ωB97M-V": 8.49, "PBE0-D3(BJ)": 8.39, "r²SCAN-D4": 8.22, "B2GP-PLYP-D3(BJ)": 8.4, "CCSD(T)": 8.61}], "agreement": {"margin": 0.05, "all methods": {"on_each_member's_sign": {"agree": 2, "disagree": 0}, "on_each_pair's_order": {"agree": 1, "disagree": 0}}, "PBE0-D3(BJ) against ωB97M-V": {"on_each_member's_sign": {"agree": 2, "disagree": 0}, "on_each_pair's_order": {"agree": 1, "disagree": 0}, "mean_difference": -0.065, "mean_absolute_difference_as_percent_of_the_mean_size": 0.7, "mean_absolute_difference_in_changes_between_members_as_percent_of_their_mean_size": 5.9}, "r²SCAN-D4 against ωB97M-V": {"on_each_member's_sign": {"agree": 2, "disagree": 0}, "on_each_pair's_order": {"agree": 1, "disagree": 0}, "mean_difference": -0.255, "mean_absolute_difference_as_percent_of_the_mean_size": 2.8, "mean_absolute_difference_in_changes_between_members_as_percent_of_their_mean_size": 2.5}, "B2GP-PLYP-D3(BJ) against ωB97M-V": {"on_each_member's_sign": {"agree": 2, "disagree": 0}, "on_each_pair's_order": {"agree": 1, "disagree": 0}, "mean_difference": -0.075, "mean_absolute_difference_as_percent_of_the_mean_size": 0.8, "mean_absolute_difference_in_changes_between_members_as_percent_of_their_mean_size": 2.5}, "CCSD(T) against ωB97M-V": {"on_each_member's_sign": {"agree": 2, "disagree": 0}, "on_each_pair's_order": {"agree": 1, "disagree": 0}, "mean_difference": 0.075, "mean_absolute_difference_as_percent_of_the_mean_size": 0.8, "mean_absolute_difference_in_changes_between_members_as_percent_of_their_mean_size": 7.6}}}, {"quantity": "the threshold at 0 K of dissociative attachment, with the electron on what remains, in eV", "methods_and_checks": ["A threshold is the least energy that an electron has to bring for the parts at rest, with no barrier or resonance calculated, and a negative one means that the step gives out energy. Single points in PySCF, in a triple-zeta basis with diffuse functions (quadruple zeta for CCSD(T)), on ωB97X-D3(BJ) structures, with a shared spin–orbit shift and, unless the value is vertical, zero-point energy. A member may never have been made. Each ion has the lowest form that any start reached. Other isomers weren't searched for, and may lie lower. Thresholds of attachment aren't checked against measurements."], "members": [{"member": "e⁻ + Me2NNH2 → CH3NNH2⁻ + CH3", "ωB97M-V": 2.84, "PBE0-D3(BJ)": 2.8, "r²SCAN-D4": 2.51, "B2GP-PLYP-D3(BJ)": 2.75, "CCSD(T)": 2.78}, {"member": "e⁻ + tBuNHNH2 → (CH3)2CNHNH2⁻ (as loosely held pieces) + CH3", "note": "(CH3)2CNHNH2⁻ has 1 stretched or broken N–N bond (4.66 Å). Without the long bond, its pieces are C3H7N (Hirshfeld charge -0.29) and NH2 (Hirshfeld charge -0.72). So this value isn't comparable with an intact ion's.", "ωB97M-V": 1.96, "PBE0-D3(BJ)": 2.02, "r²SCAN-D4": 1.67, "B2GP-PLYP-D3(BJ)": 1.81, "CCSD(T)": 1.87}], "agreement": {"margin": 0.05, "all methods": {"on_each_member's_sign": {"agree": 2, "disagree": 0}, "on_each_pair's_order": {"agree": 1, "disagree": 0}}, "PBE0-D3(BJ) against ωB97M-V": {"on_each_member's_sign": {"agree": 2, "disagree": 0}, "on_each_pair's_order": {"agree": 1, "disagree": 0}, "mean_difference": 0.01, "mean_absolute_difference_as_percent_of_the_mean_size": 2.1, "mean_absolute_difference_in_changes_between_members_as_percent_of_their_mean_size": 11.4}, "r²SCAN-D4 against ωB97M-V": {"on_each_member's_sign": {"agree": 2, "disagree": 0}, "on_each_pair's_order": {"agree": 1, "disagree": 0}, "mean_difference": -0.31, "mean_absolute_difference_as_percent_of_the_mean_size": 12.9, "mean_absolute_difference_in_changes_between_members_as_percent_of_their_mean_size": 4.5}, "B2GP-PLYP-D3(BJ) against ωB97M-V": {"on_each_member's_sign": {"agree": 2, "disagree": 0}, "on_each_pair's_order": {"agree": 1, "disagree": 0}, "mean_difference": -0.12, "mean_absolute_difference_as_percent_of_the_mean_size": 5.0, "mean_absolute_difference_in_changes_between_members_as_percent_of_their_mean_size": 6.8}, "CCSD(T) against ωB97M-V": {"on_each_member's_sign": {"agree": 2, "disagree": 0}, "on_each_pair's_order": {"agree": 1, "disagree": 0}, "mean_difference": -0.075, "mean_absolute_difference_as_percent_of_the_mean_size": 3.1, "mean_absolute_difference_in_changes_between_members_as_percent_of_their_mean_size": 3.4}}}]}